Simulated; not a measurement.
{"material": "amorphous TiO₂", "defect": "interstitial Zn", "method": "These results are calculated by density functional theory, in the hybrid HSE06 unless a key names another functional. The film is modelled by 6 periodic cells, with no surface, which were chosen from 8 for a low energy and a wide gap. First the learned potential PET-MAD-S 1.6 quenched them from the melt at about 50 K/ps, with springs to keep hot anions from pairing. r²SCAN then aged each by keeping whichever of over 100 local disturbances lowered it, and r²SCAN+rVV10 relaxed it to zero stress. Plain r²SCAN then relaxed its atoms once more. Each site is a random hollow of a cell. The film only relaxes about the defect, and isn't melted or annealed with it, so an impurity that was there during growth may be bonded otherwise. The search can move the defect by a bond or more, and to another place at each charge. Our plane-wave PAW DFT code relaxed each charge at fixed volume and spin, first in r²SCAN (500 eV) from distorted starts and from the neighbouring charges' structures, and then in HSE06 (450 eV) from the best of those, at Γ. Spin–orbit coupling and zero-point motion are left out. Charged cells have Kumagai and Oba's correction, and vertical levels that of Gake et al., both in our own code, with the film's dielectric constants from perturbation theory in r²SCAN, at Γ in one to three of its cells.", "known_error": "In our tests, mostly on vacancies, H and main-group guests in oxides and nitrides, a site's thermodynamic level in HSE06 moved by 0.05 eV in VASP at the same structures (root mean square), by 0.2 in a cell four times as large, and by 0.2 with 60% more starts, which moved a mean of six sites by 0.1. Most hardly moved, and a few by 1 eV or more. Those starts moved HSE06's vertical levels by 0.4 eV, and formation energies in both HSE06 and r²SCAN by 0.2, apart from two sites in Si₃N₄. Where we compared them, HSE06's gaps of such cells lay from about 1.5 eV under measured ones (SiO₂ and AlN) to about 1 over (Nb₂O₅), so whether a level near an edge is in a real film's gap isn't settled.", "check_against_measurements": "In HSE06, eleven vertical levels in amorphous oxides were 0.9 eV from measured absorption, photoemission and detrapping energies (root mean square), which misses our bar of 0.6, though an absorption also has the attraction that these leave out. The error in a change was 1.2 eV, against 2.1 for predicting none. HSE06's thermodynamic levels in two silicate glasses failed against redox potentials in melts: under 80% of pairs were in order, and changes were worse than predicting none. A melt compensates each charge and these cells don't, and the errors follow the defect's charge, by about 1 eV for each unit.", "definitions": "A level is the Fermi level at which two relaxed charges are equal in energy, whatever barrier lies between them. A vertical level keeps the atoms of its first charge, and has no attraction between electron and hole. Each method's edges are its own highest filled and lowest empty levels of the same cell with nothing added. They can be tail states, and they and the film's own traps can lie on the miscoordinated atoms that a fast quench leaves. U is the level at which a charge gains an electron less that at which it loses one. It is given only at sites where every carrier is on or beside the defect, and the spin on the Zn changes in both steps with no bond between anions made or broken, so its mean needn't be the difference of the mean levels. A carrier counts as spread if under about half of it lies in a sphere of 15 atoms' volume. So small a cell can't hold a shallow, hydrogen-like state. A state with no unpaired electron is spin-restricted. Each method has its own state of each charge, which is the lowest that it found, except that one with a spread carrier has to be 0.7 eV lower to count, and one with a carrier trapped elsewhere 0.5 eV. Charges that weren't tried can be lower, as the film itself can trap further carriers. A bond is any contact within 0.45 Å of the covalent radii's sum that no third atom bridges at over 80°. Formation energies have the Fermi level at the method's own valence edge, and exchange atoms with hcp Zn. They leave out what the glass itself gained, where undoing the defect shows a gain. If the Zn held all the change, its formal valence would be the charge. An atom's spin or share is that in its Voronoi cell.", "charges_tried": ["+2", "+1", "0"], "site": "2 of 6", "place_angstrom": [10.34, 7.75, 0.05], "the_host_cells_atoms_by_number_of_bonds_in_r2scan": {"O": {"2": 16, "3": 46, "4": 10}, "Ti": {"5": 8, "6": 26, "7": 2}}, "structure_before_relaxing_made_from_the_r2scan_host": {"lattice_angstrom": [[10.793, -0.065, -0.27], [-0.067, 10.968, -0.284], [-0.276, -0.288, 10.715]], "positions_angstrom": {"O1": [7.68, 6.9, 1.8], "O2": [7.91, 8.21, 5.47], "O3": [10.62, 1.47, -0.19], "O4": [2.48, 8.18, 9.56], "O5": [7.06, 0.1, 5.81], "O6": [9.34, 9.24, 10.44], "O7": [0.48, 2.34, 2.52], "O8": [8.64, 2.74, 4.87], "O9": [9.69, 10.28, 5.7], "O10": [10.11, 0.92, 4.14], "O11": [2.57, 9.88, 7.36], "O12": [8.84, 8.46, 7.78], "O13": [8.07, 4.98, 10.7], "O14": [4.33, 8.24, 6.93], "O15": [4.32, 9.82, 9.29], "O16": [4.97, 2.05, 4.67], "O17": [9.86, 8.01, 3.84], "O18": [8.25, 10.81, 8.24], "O19": [2.88, 0.3, 4.16], "O20": [3.62, 3.24, 7.32], "O21": [2.43, 6.11, 8.13], "O22": [8.29, 9.58, 2.93], "O23": [10.29, 6.23, 5.7], "O24": [3.7, 8.66, 4.06], "O25": [3.19, 6.56, 1.28], "O26": [7.42, 1.4, 3.32], "O27": [0.3, 3.58, 5.52], "O28": [8.16, 3.48, 1.76], "O29": [2.38, 2.29, 10.95], "O30": [8.43, 4.74, 6.47], "O31": [6.6, 2.62, 6.76], "O32": [1.12, 6.57, 0.01], "O33": [5.7, 4.17, 8.3], "O34": [7.05, 7.51, 9.61], "O35": [1.03, 5.68, 3.93], "O36": [1.36, 1.11, 6.26], "O37": [6.39, 9.19, 7.71], "O38": [5.96, 7.65, 3.84], "O39": [5.81, 10.2, 2.46], "O40": [5.01, 2.38, 9.98], "O41": [9.69, 2.17, 7.36], "O42": [9.18, 0.67, 1.75], "O43": [7.97, 2.4, 9.58], "O44": [7.0, 10.34, -0.1], "O45": [4.77, 6.48, 9.31], "O46": [5.75, 0.61, 8.55], "O47": [2.72, 3.16, 4.46], "O48": [0.59, 8.34, 7.14], "O49": [8.39, 5.83, 3.86], "O50": [1.73, 4.38, 1.92], "O51": [5.93, 4.85, 0.42], "O52": [4.22, 0.58, 0.74], "O53": [0.42, 10.17, 2.49], "O54": [2.4, 7.18, 5.72], "O55": [1.58, -0.3, 0.36], "O56": [0.13, 0.1, 8.54], "O57": [4.55, 3.57, 2.22], "O58": [5.46, 7.79, 1.02], "O59": [10.3, 5.99, 1.4], "O60": [1.02, 9.45, 4.84], "O61": [9.71, 6.04, 8.53], "O62": [3.93, 5.65, 4.1], "O63": [3.25, 9.34, 1.69], "O64": [4.84, 5.87, 6.65], "O65": [3.21, 4.57, 9.9], "O66": [4.19, 0.79, 6.79], "O67": [9.92, 4.03, 3.16], "O68": [1.45, 7.81, 3.03], "O69": [10.62, 3.69, 10.07], "O70": [6.11, 4.32, 4.86], "O71": [7.11, 6.44, 7.26], "O72": [6.73, 1.64, 0.95], "Ti73": [6.8, 1.71, 5.08], "Ti74": [9.37, 1.26, 8.88], "Ti75": [3.12, 1.49, 5.43], "Ti76": [2.88, 6.72, -0.52], "Ti77": [1.0, 2.9, 0.78], "Ti78": [0.69, 7.38, 4.84], "Ti79": [9.46, 4.66, 4.98], "Ti80": [4.55, 10.14, 7.52], "Ti81": [5.34, 11.38, 10.14], "Ti82": [0.75, 10.3, 6.89], "Ti83": [3.88, 4.9, 8.06], "Ti84": [4.17, 7.09, 5.09], "Ti85": [10.0, 9.93, 3.7], "Ti86": [7.85, 7.73, 3.62], "Ti87": [5.73, 7.37, 8.01], "Ti88": [4.15, 3.65, 0.41], "Ti89": [9.19, 2.19, 3.0], "Ti90": [4.51, 3.84, 3.96], "Ti91": [1.5, 6.31, 1.97], "Ti92": [8.02, 9.75, 6.44], "Ti93": [6.54, 4.63, 6.6], "Ti94": [3.15, 10.07, -0.01], "Ti95": [9.02, 6.75, 7.08], "Ti96": [10.62, 10.78, 0.53], "Ti97": [1.13, 3.84, 3.64], "Ti98": [7.22, 3.37, 0.14], "Ti99": [9.9, 5.3, 10.18], "Ti100": [4.94, 8.68, 2.54], "Ti101": [7.38, 0.04, 2.01], "Ti102": [5.18, 2.3, 7.91], "Ti103": [2.29, 7.95, 7.55], "Ti104": [6.54, 6.63, 0.21], "Ti105": [10.45, 1.89, 5.76], "Ti106": [2.18, 9.62, 3.31], "Ti107": [7.88, 9.18, 9.34], "Ti108": [8.73, 5.3, 2.02], "Zn109": [10.34, 7.75, 0.05]}}, "gap_in_hse06_ev": 4.27, "gap_in_r2scan_ev": 3.01, "levels": [{"charges": "+2/+1", "above_valence_edge_in_hse06_ev": 3.5, "below_conduction_edge_in_hse06_ev": 0.77, "above_valence_edge_in_r2scan_ev": 2.77, "notes_on_hse06": ["Here a carrier lies mainly on the film's atoms beyond the defect's first neighbours at charge +1, in a trap that the film has anyway or that the defect made."]}, {"charges": "+1/0", "above_valence_edge_in_hse06_ev": 3.65, "below_conduction_edge_in_hse06_ev": 0.63, "above_valence_edge_in_r2scan_ev": 2.95, "notes_on_hse06": ["Here a carrier lies mainly on the film's atoms beyond the defect's first neighbours at charge +1 and 0, in a trap that the film has anyway or that the defect made."]}], "states_in_hse06": [{"charge": "+2", "unpaired_electrons": 0, "lowest_of_the_charges_tried_at_fermi_levels": "below 3.50 eV", "formation_energy_in_r2scan_ev": -5.47, "correction_included_in_hse06_ev": 0.51, "bonds_of_the_added_Zn": "O at 2.00, O at 2.01, O at 2.02, O at 2.12, O at 2.22 Å", "other_minima": [{"uncorrected_energy_over_this_in_hse06_ev": 0.21, "unpaired_electrons": 0}], "unpaired_electrons_tried_in_either_method": [0], "starts": {"HSE06": 2, "r²SCAN": 7}, "largest_force_ev_per_angstrom": 0.023, "relaxed_positions_of_atoms_that_moved_over_0.15_angstrom": {"O48": [0.66, 8.42, 7.42], "O55": [1.46, -0.57, 0.24], "Ti82": [0.9, 10.38, 6.77], "Ti107": [7.67, 9.23, 9.33], "Zn109": [10.93, 9.41, -1.9]}}, {"charge": "+1", "unpaired_electrons": 1, "carriers": "some trapped elsewhere in the film", "lowest_of_the_charges_tried_at_fermi_levels": "above 3.50 eV and below 3.65 eV", "formation_energy_in_r2scan_ev": -2.7, "correction_included_in_hse06_ev": 0.27, "bonds_of_the_added_Zn": "O at 1.99, O at 2.01, O at 2.01, O at 2.13, O at 2.24 Å", "atoms_with_most_spin": [{"atom": "Ti89", "spin": 0.73, "from_the_added_atom_angstrom": 6.2, "bonds": "O at 2.01, O at 2.02, O at 2.04, O at 2.06, O at 2.10, O at 2.10, O at 2.17 Å"}], "other_minima": [{"uncorrected_energy_over_this_in_hse06_ev": 0.19, "unpaired_electrons": 1}], "unpaired_electrons_tried_in_either_method": [1], "starts": {"HSE06": 3, "r²SCAN": 16}, "largest_force_ev_per_angstrom": 0.025, "relaxed_positions_of_atoms_that_moved_over_0.15_angstrom": {"O48": [0.67, 8.41, 7.42], "O55": [1.49, -0.56, 0.23], "Ti78": [0.69, 7.31, 4.7], "Ti82": [0.9, 10.39, 6.75], "Ti107": [7.68, 9.23, 9.34], "Zn109": [10.94, 9.4, -1.91]}}, {"charge": "0", "unpaired_electrons": 2, "carriers": "some trapped elsewhere in the film", "lowest_of_the_charges_tried_at_fermi_levels": "above 3.65 eV", "formation_energy_in_r2scan_ev": 0.25, "bonds_of_the_added_Zn": "O at 2.00, O at 2.02, O at 2.03, O at 2.13, O at 2.20 Å", "atoms_with_most_spin": [{"atom": "Ti86", "spin": 0.83, "from_the_added_atom_angstrom": 6.1, "bonds": "O at 2.00, O at 2.04, O at 2.05, O at 2.07, O at 2.07, O at 2.13 Å"}, {"atom": "Ti97", "spin": 0.77, "from_the_added_atom_angstrom": 7.2, "bonds": "O at 1.96, O at 1.97, O at 2.00, O at 2.03, O at 2.09, O at 2.12 Å"}], "other_minima": [{"uncorrected_energy_over_this_in_hse06_ev": 0.29, "unpaired_electrons": 0}, {"uncorrected_energy_over_this_in_hse06_ev": 0.53, "unpaired_electrons": 0}], "unpaired_electrons_tried_in_either_method": [0, 2], "starts": {"HSE06": 3, "r²SCAN": 29}, "largest_force_ev_per_angstrom": 0.05, "relaxed_positions_of_atoms_that_moved_over_0.15_angstrom": {"O6": [9.36, 9.38, 10.37], "O7": [0.42, 2.21, 2.36], "O38": [5.81, 7.6, 3.97], "O48": [0.67, 8.43, 7.44], "O50": [1.61, 4.37, 1.83], "O55": [1.47, -0.53, 0.24], "O56": [0.23, 0.01, 8.46], "Ti78": [0.7, 7.29, 4.69], "Ti82": [0.9, 10.38, 6.74], "Ti96": [10.57, 10.92, 0.62], "Ti107": [7.7, 9.23, 9.38], "Zn109": [10.96, 9.46, -1.87]}}]}